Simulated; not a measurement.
{"formula": "Tl3HBr4", "space_group": "Pmn2_1", "property": "electric field gradients and quadrupole couplings", "method": {"name": "r²SCAN+rVV10", "program": "dft", "known_error": "In our tests on 74 crystals, 83 quadrupole couplings of various elements lay typically 10% from the measured ones, and within 25% four times in five, though small ones can be far off."}, "notes": ["The gradients are for atoms at rest. Vzz is the tensor's principal value of largest size. A coupling is the size of eQVzz/h, for the isotope's tabulated quadrupole moment Q (Stone, IAEA, INDC(NDS)-0833, 2021). A site's number counts its element's sites in the structure's order.", "Spin–orbit coupling is left out, which can move the gradients at and beside Tl. In our tests it moved some heavy elements' by next to nothing, and Bi's in Bi₂Se₃ by over half.", "We haven't compared a gradient at Tl1 and Tl2 with measurement, so the known error doesn't cover it.", "Our tests had no ²H.", "The remaining notes are on the crystal's structure and ground state.", "Without spin–orbit coupling, the gap in r²SCAN+rVV10 of a halide of Tl or Pb is typically about 10% too narrow.", "With spin–orbit coupling a gap in r²SCAN+rVV10 is usually too narrow, so it needn't be nearer the real one than the gap without."], "caution": "The crystal's structure or ground state is in some doubt; see the notes after the results.", "structure": {"cell": {"a": 9.857, "b": 6.528, "c": 7.583}, "sites": [["Tl", "2a", 0, 0.0404, 0], ["Tl", "4b", 0.2515, 0.3689, 0.4811], ["H", "2a", 0, 0.8599, 0.5318], ["Br", "2a", 0, 0.3845, 0.7459], ["Br", "2a", 0, 0.4195, 0.2343], ["Br", "4b", 0.1722, 0.8606, 0.5357]], "relaxed_in": "r²SCAN+rVV10", "starting_structure": "a calculated one from the Alexandria database"}, "values": {"sites": {"Tl1": {"Vzz_1e21_V_per_m2": -18.0, "asymmetry": 0.58}, "Tl2": {"Vzz_1e21_V_per_m2": -8.54, "asymmetry": 0.11}, "H": {"Vzz_1e21_V_per_m2": 0.57, "asymmetry": 0.01, "isotope": "2H", "quadrupole_coupling_size_MHz": 0.039, "highest_NQR_line_MHz": 0.029}, "Br1": {"Vzz_1e21_V_per_m2": -7.69, "asymmetry": 0.06, "Vzz_axis": "at 86° to its shortest bond (to Tl)", "isotope": "79Br", "quadrupole_coupling_size_MHz": 57.4, "highest_NQR_line_MHz": 28.7}, "Br2": {"Vzz_1e21_V_per_m2": -5.64, "asymmetry": 0.63, "Vzz_axis": "at 82° to its shortest bond (to Tl)", "isotope": "79Br", "quadrupole_coupling_size_MHz": 42.1, "highest_NQR_line_MHz": 22.4}, "Br3": {"Vzz_1e21_V_per_m2": 29.6, "asymmetry": 0.15, "Vzz_axis": "along a (towards a neighbouring H)", "isotope": "79Br", "quadrupole_coupling_size_MHz": 221, "highest_NQR_line_MHz": 111}}}, "ground_state": {"method": "r²SCAN+rVV10", "program": "dft", "energy_above_hull_meV_per_atom": 50, "magnetic_order": "none"}, "notes_on_the_results": {"notes": ["By Löwdin's projections, Br1's p orbital along the axis of Vzz holds 1.84 electrons, and the two across it 1.76 each on average; Br2's p orbital along the axis of Vzz holds 1.81 electrons, and the two across it 1.77 each on average; Br3's p orbital along the axis of Vzz holds 1.55 electrons, and the two across it 1.87 each on average. These counts move charge from anions to cations, so they compare only between sites with like neighbours, and to about 0.03 electron. In our tests such counts followed large changes of a gradient, but not always those of about 10%.", "The remaining notes are on the crystal's structure and ground state.", "The crystal's relaxation moved far from the starting structure."]}, "run_times": {"this_property": ["r²SCAN+rVV10 single point with electric field gradients (16 atoms, 80 k-points): 21 s on 16 vCPUs (Intel Xeon).", "r²SCAN+rVV10 single point (16 atoms, 80 k-points): 10 s on 16 vCPUs (AMD EPYC).", "Together these used 8.3 vCPU-minutes."]}}